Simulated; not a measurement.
{"formula": "Mo2Rh3Ir3", "space_group": "Amm2", "property": "Bader charges", "method": {"name": "r²SCAN, with Bader's analysis of the density", "program": "our DFT code", "known_error": "In our tests on over 100 crystals, our DFT code's and VASP's mean charges of an element differed by 0.01 e in the median, and by about 0.3 e at most, in perchlorates, where our DFT code's match a calculation with all the electrons."}, "notes": ["A Bader charge is not an oxidation state: in a salt it's usually smaller, and in an alloy it also counts how the atoms share the space.", "Our own script averages the atoms' charges, and gives any maximum of the density on a bond between two like atoms of a non-metal or metalloid to those atoms.", "Electrons between the atoms, as in an electride, count as an atom's unless the density has a maximum there.", "The values leave out spin–orbit coupling."], "structure": {"cell": {"a": 4.365, "b": 5.48, "c": 9.491}, "sites": [["Mo", "2a", 0, 0, 0], ["Mo", "2b", 0.5, 0, 0.3331], ["Rh", "2a", 0, 0, 0.4987], ["Rh", "4e", 0.5, 0.2497, 0.0818], ["Ir", "2b", 0.5, 0, 0.8314], ["Ir", "4d", 0, 0.249, 0.7485]], "relaxed_in": "r²SCAN", "starting_structure": "a calculated one from the Open Quantum Materials Database"}, "values": {"mean_charges_e": {"Mo": 1.13, "Rh": -0.26, "Ir": -0.49}, "mean_basin_volumes_Å3": {"Mo": 12.0, "Rh": 14.1, "Ir": 15.7}}, "ground_state": {"method": "r²SCAN", "program": "our DFT code", "energy_above_hull_meV_per_atom": 0, "magnetic_order": "none"}, "run_times": {"this_property": ["Our DFT code, r²SCAN single point with Bader charges (8 atoms, 864 k-points): 48 s on 4 vCPUs (AMD EPYC)."]}}